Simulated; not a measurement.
{"formula": "La3Cu4Zn7", "space_group": "C2/m", "property": "Bader charges", "method": {"name": "r²SCAN, with Bader's analysis of the density", "program": "our DFT code", "known_error": "In our tests on over 100 crystals, our DFT code's and VASP's mean charges of an element differed by 0.01 e in the median, and by about 0.3 e at most, in perchlorates, where our DFT code's match a calculation with all the electrons."}, "notes": ["Sites are numbered by element in the order of the structure's list, and are given only where an element's atoms differ by 0.05 e or more.", "A Bader charge is not an oxidation state: in a salt it's usually smaller, and in an alloy it also counts how the atoms share the space.", "Our own script averages the atoms' charges, and gives any maximum of the density on a bond between two like atoms of a non-metal or metalloid to those atoms.", "Electrons between the atoms, as in an electride, count as an atom's unless the density has a maximum there."], "values": {"mean_charges_e": {"La": 1.4, "Cu": -0.59, "Zn": -0.26}, "charges_of_unlike_sites_e": {"Cu1": -0.55, "Cu2": -0.63, "Zn1": -0.28, "Zn2": -0.29, "Zn3": -0.33, "Zn4": -0.16}, "mean_basin_volumes_Å3": {"La": 21.9, "Cu": 17.5, "Zn": 17.2}}, "structure": {"cell": {"a": 15.668, "b": 4.372, "c": 8.911, "beta": 122.94}, "sites": [["La", "2a", 0, 0, 0], ["La", "4i", 0.2989, 0, 0.2985], ["Cu", "4i", 0.125, 0, 0.8381], ["Cu", "4i", 0.3391, 0, 0.6996], ["Zn", "2c", 0, 0, 0.5], ["Zn", "4i", 0.137, 0, 0.4183], ["Zn", "4i", 0.3339, 0, 0.9837], ["Zn", "4i", 0.499, 0, 0.6976]], "relaxed_in": "r²SCAN", "starting_structure": "a calculated one from the Alexandria database"}, "ground_state": {"method": "r²SCAN", "program": "our DFT code", "energy_above_hull_meV_per_atom": 42, "magnetic_order": "none"}, "run_times": {"this_property": ["Our DFT code, r²SCAN single point with Bader charges (14 atoms, 360 k-points): 21 s on 16 vCPUs (AMD EPYC)."]}}